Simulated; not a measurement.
{"material": "amorphous Si₂₃Se₇₇", "nominal_atomic_percent": {"Se": 77.0, "Si": 23.0}, "how_its_cells_were_made": "A learned potential (a NEP) cooled 6 melts of about 100 atoms (starting temperature 1200 K) at 0.7 K/ps, under 0.3 GPa, and another, PET-MAD, annealed them. VASP, in r²SCAN+rVV10 without spin, then relaxed each glass's atoms and volume at 0 K. The melts were cooled under a load, which was chosen to bring six trial glasses near their measured densities. So fast a quench leaves more disorder than a real glass has, and the composition may really crystallise or unmix.", "cells": 6, "density": {"method": "The volume that VASP's r²SCAN+rVV10 gave after the learned potential's quench.", "known_error": "It was about 4% under the measured density in 32 chalcogenide glasses and films.", "g_per_cm3": 3.57}, "thermal_conductivity": {"method": "Calculated by the harmonic theory of Allen and Feldman, in r²SCAN+rVV10 without spin, by our plane-wave PAW DFT code. That relaxed each cell's atoms again at its volume, to 0.003 eV/Å, and found its force constants by perturbation theory, at 300 eV and Γ. They were interpolated to 4×4×4 wavevectors, with the long-ranged forces of the Born charges. Those forces are left out in cell 3, where the filled and empty levels at that k-point, which may be a defect's, lie within 0.5 eV, and the levels there are smeared by 0.05 eV. A mode's diffusivity sums its couplings to the others by the heat flux, and we gave that sum's delta function a Gaussian's standard deviation of 0.42 to 0.45 meV, which is four spacings of the lower half of the modes. The modes have Bose–Einstein statistics, and the structure is frozen at every temperature. Anharmonicity, the long free paths of sound waves, any electrons' heat and a film's interfaces are left out.", "known_error": "It usually reads low, and it failed its check on changes. For about 35 chalcogenide glasses and films at room temperature, it gave a median of about 0.75 of the measured value, and 0.6 to 1.15 for eight in ten. Most bulk selenides read about 0.7, as did Ge₂Sb₂Te₅, the best-measured film, while one laboratory's films and two Te-rich glasses mostly read high. It followed the changes among bulk Ge–Ga–Se glasses, but among like tellurides it did worse than assuming none. Other temperatures are unchecked, and many such glasses soften or crystallise below 600 K.", "numerical_tests": "In tests on about ten chalcogenide cells, another k-point moved the value at 300 K by up to 4%, and the recommended 500 eV by about 1% at most. Leaving out the Born charges' forces lowered it by 2 to 6%. VASP's force constants, with our own sum, gave 7% more in one cell. Twice the atoms moved GeSe₂'s by −1 ± 3%.", "cautions": ["Some of these results are doubtful; see the notes after them."], "at_300_k_w_per_m_k": 0.139, "its_standard_error_over_the_cells": 0.004, "by_cell_at_300_k_w_per_m_k": {"1": 0.139, "2": 0.153, "3": 0.142, "4": 0.134, "5": 0.127, "6": 0.142}, "thermal_diffusivity_at_300_k_mm2_per_s": 0.116, "by_temperature_w_per_m_k": {"100 K": 0.118, "150 K": 0.128, "200 K": 0.134, "250 K": 0.137, "300 K": 0.139, "400 K": 0.142, "500 K": 0.143, "600 K": 0.144}, "notes_on_the_results": {"cautions": ["In cell 2, some interpolated modes away from Γ are imaginary, and are left out."]}}, "minimum_thermal_conductivity": {"method": "Cahill and Pohl's formula, for comparison, with the speeds of sound from Voigt's averages of VASP's r²SCAN+rVV10 elastic constants. For those a learned potential proposed how the ions follow a strain.", "known_error": "It reads high. For about 35 chalcogenides, the value at 300 K was a median 1.3 times the measured one, and 1.1 to 2.1 for eight in ten. Such cells' Young's moduli average about 14% under the measured ones, so the speeds are probably a little low.", "longitudinal_and_transverse_speeds_km_per_s": [2.06, 1.09], "at_300_k_w_per_m_k": 0.24, "at_high_temperature_w_per_m_k": 0.24}, "thermodynamics": {"method": "Our harmonic sums over the same r²SCAN+rVV10 modes of our DFT code, at constant volume.", "known_error": "They weren't checked against measurements. They leave out anharmonicity, expansion, the glass transition and the configurational entropy.", "heat_capacity_j_per_g_k": {"100 K": 0.226, "150 K": 0.275, "200 K": 0.305, "250 K": 0.324, "300 K": 0.336, "400 K": 0.35, "500 K": 0.357, "600 K": 0.361}, "vibrational_entropy_at_300_k_j_per_k_and_mole_of_atoms": 37.9, "zero_point_energy_mev_per_atom": 35.1}, "vibrations": {"method": "Our sums over the same harmonic r²SCAN+rVV10 modes and Allen–Feldman diffusivities of our DFT code, with the cells pooled. A participation ratio is 1 where all atoms share a mode's energy equally.", "known_error": "They weren't checked against measurements. In four cells of various glasses, VASP's wavenumbers agreed within about 5 cm⁻¹ (root mean square). So small a cell describes the lowest band poorly, and overstates a localised mode's participation ratio.", "columns": ["per cent of the modes", "their mean diffusivity in mm²/s", "per cent of the conductivity at 300 K", "their mean participation ratio at Γ", "per cent of the infrared intensity at Γ, by the Born charges of cells 1, 2, 4, 5 and 6"], "by_wavenumber_per_cm": {"0 to 50": [16.4, 0.285, 44.3, 0.4, 0.3], "50 to 100": [21.1, 0.147, 29.3, 0.38, 1.2], "100 to 150": [17.6, 0.088, 14.3, 0.32, 1.7], "150 to 200": [4.3, 0.028, 1.1, 0.16, 0.5], "200 to 250": [11.4, 0.017, 1.7, 0.11, 3.0], "250 to 300": [6.2, 0.005, 0.3, 0.05, 1.8], "300 to 350": [2.5, 0.004, 0.1, 0.04, 2.6], "350 to 400": [5.7, 0.068, 2.8, 0.09, 50.5], "400 to 450": [7.0, 0.085, 4.1, 0.11, 26.2], "450 to 500": [7.0, 0.045, 2.0, 0.11, 11.1], "500 to 550": [0.8, 0.011, 0.1, 0.04, 1.2]}}, "dielectric_response": {"method": "Perturbation theory in r²SCAN+rVV10 by our DFT code, on one shifted k-point, with the ions' part from the harmonic modes at Γ. One soft mode can dominate that part in a cell, so these are medians over cells 1, 2, 4, 5 and 6.", "known_error": "These weren't checked against measurements, and defect levels in a quenched cell's gap can inflate them. In 99 chalcogenide cells the electronic constant was a median 6% above that of a method in VASP, and the static one 9%.", "electronic_dielectric_constant": 5.1, "static_dielectric_constant": 6.48, "mean_born_charges_e": {"Se": -0.67, "Si": 2.24}}, "run_times": ["r²SCAN+rVV10 relaxation, perturbation theory with a field and Allen–Feldman sums in our DFT code, 5 runs (100 atoms): 942 to 1,091 s each on 16 vCPUs (AMD EPYC).", "r²SCAN+rVV10 relaxation, perturbation theory and Allen–Feldman sums in our DFT code (100 atoms): 908 s on 16 vCPUs (AMD EPYC)."]}